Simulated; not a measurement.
{"formula": "Cs3RhI6", "space_group": "C2/m", "property": "electric field gradients and quadrupole couplings", "method": {"name": "r²SCAN+rVV10", "program": "dft", "known_error": "In our tests on 74 crystals, 83 quadrupole couplings of various elements lay typically 10% from the measured ones, and within 25% four times in five, though small ones can be far off."}, "notes": ["The gradients are for atoms at rest. Vzz is the tensor's principal value of largest size. A coupling is the size of eQVzz/h, for the isotope's tabulated quadrupole moment Q (Stone, IAEA, INDC(NDS)-0833, 2021). A site's number counts its element's sites in the structure's order.", "Spin–orbit coupling is left out, which can move the gradients at and beside I. In our tests it moved some heavy elements' by next to nothing, and Bi's in Bi₂Se₃ by over half.", "The remaining notes are on the crystal's structure and ground state.", "In our tests on compounds of Rh, Ir, Pd, Pt or Au with oxygen or a halogen, the gap in r²SCAN+rVV10 was typically 30 to 50% narrower than HSE06's, which may itself be too wide.", "With spin–orbit coupling a gap in r²SCAN+rVV10 is usually too narrow, so it needn't be nearer the real one than the gap without."], "structure": {"cell": {"a": 14.092, "b": 8.212, "c": 9.113, "beta": 120.05}, "sites": [["Cs", "2a", 0, 0, 0], ["Cs", "4i", 0.226, 0, 0.7398], ["Rh", "2d", 0, 0.5, 0.5], ["I", "4i", 0.2973, 0, 0.2235], ["I", "8j", 0.0606, 0.2697, 0.3533]], "relaxed_in": "r²SCAN+rVV10", "starting_structure": "a calculated one from the Alexandria database"}, "values": {"sites": {"Cs1": {"Vzz_1e21_V_per_m2": -4.1, "asymmetry": 0.76, "isotope": "133Cs", "quadrupole_coupling_size_MHz": 0.34, "highest_NQR_line_MHz": 0.068}, "Cs2": {"Vzz_1e21_V_per_m2": 2.18, "asymmetry": 0.04, "isotope": "133Cs", "quadrupole_coupling_size_MHz": 0.181, "highest_NQR_line_MHz": 0.039}, "Rh": {"Vzz_1e21_V_per_m2": 2.05, "asymmetry": 0.22}, "I1": {"Vzz_1e21_V_per_m2": 56.8, "asymmetry": 0.1, "Vzz_axis": "towards a neighbouring Rh", "isotope": "127I", "quadrupole_coupling_size_MHz": 944, "highest_NQR_line_MHz": 283}, "I2": {"Vzz_1e21_V_per_m2": 56.8, "asymmetry": 0.04, "Vzz_axis": "towards a neighbouring Rh", "isotope": "127I", "quadrupole_coupling_size_MHz": 945, "highest_NQR_line_MHz": 283}}}, "ground_state": {"method": "r²SCAN+rVV10", "program": "dft", "energy_above_hull_meV_per_atom": 79, "magnetic_order": "none"}, "notes_on_the_results": {"notes": ["By Löwdin's projections, I1's p orbital along the axis of Vzz holds 1.51 electrons, and the two across it 1.88 each on average; I2's p orbital along the axis of Vzz holds 1.51 electrons, and the two across it 1.87 each on average. These counts move charge from anions to cations, so they compare only between sites with like neighbours, and to about 0.03 electron. In our tests such counts followed large changes of a gradient, but not always those of about 10%."]}, "run_times": {"this_property": ["r²SCAN+rVV10 single point with electric field gradients (10 atoms, 84 k-points): 40 s on 16 vCPUs (Intel Xeon).", "r²SCAN+rVV10 single point (10 atoms, 84 k-points): 20 s on 16 vCPUs (Intel Xeon).", "Together these used 16 vCPU-minutes."]}}